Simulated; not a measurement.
{"formula": "C6H11I3N2", "space_group": "P-1", "property": "relaxed structure and formation energy", "method": {"name": "r²SCAN+rVV10", "program": "dft", "known_error": "On molecular and organic crystals with hydrogen in our tests, none with a Hubbard U, it put 14 formation energies 0.1 eV per atom below their measured enthalpies, and made volumes 5% too small, on average. Its competing phases and elements may have used any of our builds. Put on one zero, their energies agreed within 0.13 meV per atom in nine of ten, but about one magnetic run in fifty ended in another state."}, "notes": ["The values with spin–orbit coupling rest on a further run, with no atom moved. All the others leave it out.", "The hull is built from a list of measured and predicted phases of these elements, in the same method. Most of those were relaxed by a learned potential and then loosely by DFT, which in a few left the potential's cell as it was.", "The formation energy leaves out zero-point energy, which matters with so much hydrogen.", "The cohesive energy is relative to free atoms, and not to free molecules.", "An organic compound can lie far above the hull and still keep, since its bonds change only over high barriers.", "The groups are judged by their atoms' distances, and leave out bonds to metals.", "A label such as C1 counts that element's sites, in the structure's order.", "The formation energy is relative to graphite, H₂ molecules, N₂ molecules and solid I₂.", "Our list of phases has no other structure of this formula, so none was compared.", "With spin–orbit coupling a gap in r²SCAN+rVV10 is usually too narrow, so it needn't be nearer the real one than the gap without."], "caution": "Some of these results are doubtful; see the notes after them.", "structure": {"cell": {"a": 7.649, "b": 9.564, "c": 9.685, "alpha": 117.01, "beta": 92.5, "gamma": 107.04}, "sites": [["C", "2i", 0.14, 0.189, 0.1635], ["C", "2i", 0.1742, 0.8412, 0.2093], ["C", "2i", 0.177, 0.6204, 0.2774], ["C", "2i", 0.2125, 0.3735, 0.284], ["C", "2i", 0.2524, 0.5836, 0.0496], ["C", "2i", 0.2604, 0.4527, 0.0681], ["H", "2i", 0.0002, 0.1515, 0.0974], ["H", "2i", 0.0268, 0.8163, 0.1716], ["H", "2i", 0.1367, 0.6734, 0.39], ["H", "2i", 0.1311, 0.1194, 0.2278], ["H", "2i", 0.1255, 0.4021, 0.3719], ["H", "2i", 0.2204, 0.9326, 0.3349], ["H", "2i", 0.2332, 0.1554, 0.0817], ["H", "2i", 0.2583, 0.8894, 0.1421], ["H", "2i", 0.2796, 0.6128, 0.9558], ["H", "2i", 0.2983, 0.3468, 0.9933], ["H", "2i", 0.3558, 0.4137, 0.3458], ["N", "2i", 0.201, 0.6867, 0.1815], ["N", "2i", 0.2114, 0.4775, 0.2101], ["I", "2i", 0.2788, 0.2926, 0.6282], ["I", "2i", 0.302, 0.0243, 0.6904], ["I", "2i", 0.3262, 0.7435, 0.734]], "relaxed_in": "r²SCAN+rVV10", "before_relaxation": {"source": "a measured one from the Crystallography Open Database", "space_group": "P-1", "cell": {"a": 7.782, "b": 9.647, "c": 9.75, "alpha": 117.25, "beta": 91.95, "gamma": 107.33}, "sites": [["C", "2i", 0.1539, 0.1914, 0.1652], ["C", "2i", 0.1759, 0.8395, 0.2112], ["C", "2i", 0.1832, 0.6192, 0.2766], ["C", "2i", 0.2266, 0.3759, 0.2846], ["C", "2i", 0.2561, 0.5827, 0.0494], ["C", "2i", 0.2675, 0.4547, 0.0671], ["H", "2i", 0.029, 0.1602, 0.111], ["H", "2i", 0.052, 0.8129, 0.1581], ["H", "2i", 0.1477, 0.6649, 0.3755], ["H", "2i", 0.152, 0.1271, 0.2195], ["H", "2i", 0.152, 0.398, 0.3672], ["H", "2i", 0.1903, 0.911, 0.3248], ["H", "2i", 0.2336, 0.1677, 0.0882], ["H", "2i", 0.2669, 0.8978, 0.1706], ["H", "2i", 0.2799, 0.5997, 0.9623], ["H", "2i", 0.3011, 0.365, 0.9949], ["H", "2i", 0.3549, 0.4082, 0.3357], ["N", "2i", 0.2036, 0.6843, 0.1814], ["N", "2i", 0.2211, 0.4784, 0.2097], ["I", "2i", 0.2764, 0.288, 0.6248], ["I", "2i", 0.2943, 0.0233, 0.6869], ["I", "2i", 0.3123, 0.746, 0.7331]]}}, "values": {"formation_energy_eV_per_atom": -0.146, "energy_above_hull_meV_per_atom": 172, "cohesive_energy_eV_per_atom": 4.05, "band_gap_eV": 1.74, "gap_is_direct": true, "least_direct_gap_eV": 1.74, "density_g_per_cm3": 2.77, "volume_Å3_per_atom": 13.42, "magnetic_order": "none", "formation_energy_with_spin_orbit_eV_per_atom": -0.144, "band_gap_with_spin_orbit_eV": 1.53, "least_direct_gap_with_spin_orbit_eV": 1.53, "covalent_groups_of_non_metals_per_formula_unit": {"C6H11N2": 1, "I3": 1}, "dimensions_of_bonding": 0, "is_polar": false, "nearest_neighbours_Å": {"C–H": 1.08, "C–N": 1.33, "H–I": 2.92, "I–I": 2.94}, "neighbours": {"C1": "3 H at 1.09 Å and 1 C at 1.51 Å", "C2": "3 H at 1.09 Å and 1 N at 1.46 Å", "C3": "1 H at 1.08 Å and 2 N at 1.33 Å (N–C–N 108°)", "C4": "2 H at 1.09 Å (108° apart), 1 N at 1.47 Å and 1 C at 1.51 Å (N–C–C 112°)", "C5 and C6": "1 H at 1.08 Å, 1 C at 1.36 Å and 1 N at 1.37 Å (C–C–N 107°)", "H1, H2, H3, H4, H5, H6, H7, H8, H9, H10 and H11": "1 C at 1.08 to 1.09 Å", "N1 and N2": "3 C at 1.33 to 1.47 Å", "I1": "1 I at 2.94 Å", "I2": "2 I at 2.94 and 2.96 Å (177° apart)", "I3": "1 H at 2.92 Å (bonded to another atom) and 1 I at 2.96 Å"}, "lowest_mixture_of_other_formulas": [{"formula": "NH4I", "space_group": "P4/nmm", "share_of_atoms": 0.409, "formation_energy_eV_per_atom": -0.499, "structure_is_from": "the Materials Project"}, {"formula": "C", "share_of_atoms": 0.239}, {"formula": "NH4I3", "space_group": "Pnma", "share_of_atoms": 0.182, "formation_energy_eV_per_atom": -0.387, "structure_is_from": "the Materials Project"}, {"formula": "CH4", "space_group": "I-43m", "share_of_atoms": 0.171, "formation_energy_eV_per_atom": -0.258, "structure_is_from": "the Materials Project"}], "energy_above_that_mixture_meV_per_atom": 172}, "measured": ["The calculation began from the structure of COD 4346724 (doi:10.1021/acs.inorgchem.5b02021).", "Measured: volume 13.83 Å³/atom (100 K, diffraction)."], "notes_on_the_results": {"notes": ["DFT reaches this structure both by itself and after a learned potential has taken the relaxation's first steps. No distortion of lower symmetry was looked for, except any that an order of spins or orbitals brings, so the crystal may be unstable against one.", "The strongest bonds, judged by their lengths, form separate C₆H₁₁N₂ and I₃ groups, and the shortest contact between those is H–H at 2.48 Å. That joins two of one kind of part, and not parts of different kinds. Between atoms other than H it is C–C at 3.49 Å.", "No moments survive from a start with parallel spins.", "The band gap is direct, at the zone-boundary point k = (0.5, −0.5, 0.5). Here k is in the reciprocal axes of the conventional cell.", "In our tests on crystals of molecules, so narrow a gap in r²SCAN+rVV10 was typically 25 to 40% narrower than HSE06's, which may itself be too narrow."]}, "run_times": {"relaxation_and_ground_state": ["The learned potential PET-MAD, first guess at the structure, which DFT may not use (44 atoms): 31 s on 4 vCPUs (Intel Xeon).", "r²SCAN+rVV10 single point, 3 runs (44 atoms): from 7 s (12 k-points) to 16 s (3×3×3 k-mesh, spin-polarised) on 16 vCPUs (AMD EPYC), summing to 37 s.", "r²SCAN+rVV10 relaxation, 4 runs (44 atoms): from 30 s (12 k-points, 12 steps) to 61 s (72 k-points, 9 steps) on 16 vCPUs, summing to 3.1 min.", "r²SCAN+rVV10 single point with band energies, 2 runs (44 atoms, 3×3×3 k-mesh): 19 s (bands at 54 k-points) and 20 s (bands at 29 k-points) on 16 vCPUs.", "r²SCAN+rVV10+SOC single point with band energies, 2 runs (44 atoms, 12 k-points): 18 s (bands at 10 k-points) and 29 s (with a search for the band edges over many further k-points) on 16 vCPUs (AMD EPYC).", "Together these used 84 vCPU-minutes."]}}